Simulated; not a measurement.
{"formula": "K2Cd2Si2O7", "space_group": "P-31m", "property": "effective masses", "method": {"name": "r²SCAN without spin–orbit coupling or phonons, as the bare bands' conductivity masses, averaged over each edge's carriers at 300 K", "program": "The DFT code and BoltzTraP2 26.3.1", "known_error": "In our tests against HSE06 with spin–orbit coupling, r²SCAN's mean masses were 8% off for the electrons of 12 semiconductors and 13% off for the holes of nine, which were mostly too light."}, "notes": ["A carrier's mass is the harmonic mean over directions.", "The distance to the next band is the least at one k-point, among the states within 0.1 eV of the edge.", "Coordinates of k are in the reciprocal axes of the conventional cell.", "The remaining notes are on the crystal's structure and ground state.", "The gap in r²SCAN is typically 20 to 30% too narrow, by our tests."], "structure": {"cell": {"a": 5.344, "c": 6.849}, "sites": [["K", "2c", "1/3", "2/3", 0], ["Cd", "2d", "1/3", "2/3", 0.5], ["Si", "2e", 0, 0, 0.2443], ["O", "1a", 0, 0, 0], ["O", "6k", 0.2959, 0, 0.3019]], "relaxed_in": "r²SCAN", "starting_structure": "a calculated one, made by putting other elements into a structure from the Materials Project or the Crystallography Open Database and relaxing it with the learned potential PET-OMat"}, "values": {"electron_mass_mₑ": 0.42, "electron_masses_by_direction_mₑ": {"in the ab plane": 0.41, "along c": 0.46}, "electron_density_of_states_mass_mₑ": 0.42, "effective_density_of_conduction_states_at_300_K_per_cm3": 6.8e+18, "conduction_bottom_at": "Γ", "distance_to_the_next_conduction_band_eV": 3.43, "hole_mass_mₑ": 2.4, "hole_masses_by_direction_mₑ": {"in the ab plane": 1.7, "along c": 17}, "hole_density_of_states_mass_mₑ": 4.4, "effective_density_of_valence_states_at_300_K_per_cm3": 2.3e+20, "valence_top_at": "near k = (0.65, −0.33, 0.49)", "distance_to_the_next_valence_band_eV": 0.28}, "ground_state": {"method": "r²SCAN", "program": "dft", "energy_above_hull_meV_per_atom": 0, "magnetic_order": "none"}, "run_times": {"this_property": ["r²SCAN single point with band energies, 2 runs (13 atoms, 81 k-points): 7 s (bands at 1 k-point) and 14 s (bands at 50 k-points) on 4 vCPUs (AMD EPYC).", "r²SCAN single point with band energies, 4 runs (13 atoms, 81 k-points): from 9 s (bands at 174 k-points) to 15 s (bands at 320 k-points) on 16 vCPUs, summing to 46 s.", "BoltzTraP2, band interpolation and Boltzmann transport (13 atoms, 4 bands, 437 irreducible k-points): 6 s on 4 vCPUs (Intel Xeon).", "Together these used 14 vCPU-minutes."]}}